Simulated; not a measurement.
{"material": "Fm-3m Co₂MnSi(111) on Fm-3m CoSi₂(111)", "family": "joints between two conductors", "design": {"substrate": "CoSi2", "film": "Co2MnSi", "fit": 1}, "method": "One abrupt interface between two stoichiometric slabs in vacuum, at 0 K, with the film strained to the substrate. Indices are on the axes of each space group's standard setting. Each crystal was relaxed beforehand in r²SCAN+rVV10 in VASP. The learned potential PET-MAD ranked its faces and endings, and with D3 chose the arrangement, and but for magnetic metals and some other magnets set the film's thinning and inner displacements and each slab's far face, which DFT holds as they are. r²SCAN+rVV10 in our DFT code (PAW, 480 eV, dipole correction) relaxed up to 6 Å on each side of the interface, and the same atoms of each slab alone, for up to three pairs of endings. The values are those of the pair with the highest work of separation less the cost of its two cuts, which is the potential's less what the bare slabs gain in DFT.", "check_against_measurements": {"summary": "The works were compared with published values for 30 pairs. The 6 pairs of solid elements, whose values rest on estimated surface energies, were 0.27 J/m² off (root mean square), but the 24 of a metal on a carbide, nitride or boride, mostly measured as liquid drops and then raised by 28% (the median by which the solid metals' calculated surface energies exceed their liquids' measured surface tensions), were 1.3 J/m² too high on average, and their differences hardly beat predicting none (1.15 against 1.26 J/m²). The work functions of 41 faces, nearly all of elements, were 0.31 eV off, and 0.11 eV too low on average. Works between other compounds, and the distance, are unchecked. About a fifth of the library was added after this comparison: most of its magnets, ordered alloys and semimetals, every crystal of over 24 atoms, and those with Pr, Nd or a noble gas.", "properties": {"work of separation": {"bar": "missed, with an error in a change of 1.18 J/m², against a bar of 0.45 and 1.44 for predicting no change", "least_change_taken_as_resolved": "1.45 J/m²"}, "contact potential": {"bar": "missed, with an error in a change of 0.41 eV, against a bar of 0.30 and 0.82 for predicting no change", "least_change_taken_as_resolved": "0.45 eV"}}}, "warnings": ["Nothing tests how far the two crystals would react in time, or whether this interface could be grown. Other faces, endings or oxygen contents can give very different values."], "substrate": {"formula": "CoSi2", "space_group": "Fm-3m", "lattice_lengths_A": [5.308, 5.308, 5.308], "face": "(111)", "cells_in_the_ending": 1, "outer_planes_before_relaxing": "Si, Co at 0.8 Å, Si at 1.5 Å", "on_the_relaxed_bare_face": "each element's outermost atom lies at a depth of 0.0 Å for Si and 0.6 Å for Co", "bare_work_function_eV": 5.23}, "film": {"formula": "Co2MnSi", "space_group": "Fm-3m", "lattice_lengths_A": [5.573, 5.573, 5.573], "face": "(111)", "cells_in_the_ending": 1, "outer_planes_before_relaxing": "Co, Mn at 0.8 Å, Co at 1.6 Å, Si at 2.4 Å", "on_the_relaxed_bare_face": "each element's outermost atom lies at a depth of 0.0 Å for Co, 0.9 Å for Mn and 2.5 Å for Si", "note": "The lattice lengths are the unstrained crystal's, and the bare levels the strained film's.", "bare_work_function_eV": 3.56}, "fit": "1 cell of Co₂MnSi(111) on 1 of CoSi₂(111), with [01-1] along [10-1], in 12.2 Å² and 28 atoms; the film is strained by −4.8% and −4.8% in the plane and +5.2% along its normal", "values": {"work_of_separation_J_per_m2": 6.42, "shortest_distance_across_A": 2.28, "contact_potential_eV": -1.67}, "standard_errors": {}, "definitions": {"work_of_separation_J_per_m2": "The energy to part the interface into two relaxed slabs, with the film still strained.", "shortest_distance_across_A": "The shortest distance between an atom of the substrate and one of the film.", "contact_potential_eV": "The film's work function less the substrate's, on the bare faces that join."}, "search": ["the learned potential PET-MAD, with D3's dispersion, relaxed 48 placings of 3 pairs of endings, and has a work of separation of 5.64 J/m² for this one", "CoSi₂ ends, before relaxing and in one cell of its face, in Si, Co at 0.8 Å, Si at 1.5 Å", "Co₂MnSi ends, before relaxing and in one cell of its face, in Co, Mn at 0.8 Å, Co at 1.6 Å, Si at 2.4 Å", "the potential has no spin, and was given Ni in place of Co", "in the search, ferromagnetic Co₂MnSi kept its bulk's structure throughout"], "other_endings": ["in the same DFT with Co₂MnSi ending in Mn, Co at 0.8 Å, Si at 1.6 Å, Co at 2.4 Å, which ranks 2.06 J/m² behind: contact potential −1.30 eV and work of separation 4.03 J/m², with a bare work function of 3.93 eV for Co₂MnSi and Mn–Si nearest across (its joined cell's furthest atom, of Si, moved 0.13 Å)"], "bonding": "shortest distance across 2.28 Å (Co–Si, the film's atom first); contacts within 1.17 times their covalent radii and 0.7 Å of both atoms' shortest: Co–Si 41.0 per nm² at 2.28–2.47 Å, Mn–Co 8.2 per nm² at 2.47 Å, Co–Co 24.6 per nm² at 2.65 Å, Mn–Si 24.6 per nm² at 2.72 Å", "structure": {"cell_A": [[3.753, 0.0, 0.0], [-1.877, 3.25, 0.0], [0.0, 0.0, 38.4]], "symbols": "Si Co Si Si Co Si Si Co Si Si Co Si Si Co Mn Co Si Co Mn Co Si Co Mn Co Si Co Mn Co", "substrate_atoms": 12, "positions_from_the_learned_potential_A": [[-0.01, 2.17, 7.15], [1.87, 3.25, 7.77], [1.87, 1.08, 8.54], [3.75, 0.0, 10.07], [1.87, 1.08, 10.84], [-0.0, 2.17, 11.61], [1.88, 1.08, 13.13], [-0.0, 2.16, 13.9], [1.88, 3.25, 14.67], [0.0, 2.16, 16.12], [1.88, 3.24, 17.02], [1.88, 1.07, 17.88], [0.01, 2.16, 31.25], [1.88, 1.08, 30.41], [-1.87, 3.24, 29.56], [0.01, 2.16, 28.71], [1.88, 1.08, 27.87], [-1.87, 3.24, 27.02], [0.01, 2.16, 26.17], [1.88, 1.08, 25.33], [-1.87, 3.24, 24.48], [0.01, 2.16, 23.63], [1.88, 1.08, 22.79], [-1.87, 3.24, 21.94], [0.01, 2.16, 21.09], [1.88, 1.08, 20.25], [-1.87, 3.24, 19.4], [0.01, 2.16, 18.55]], "relaxed_positions_A": [[-0.01, 2.17, 7.15], [1.87, 3.25, 7.77], [1.87, 1.08, 8.54], [3.75, 0.0, 10.07], [1.87, 1.08, 10.84], [-0.0, 2.17, 11.61], [1.86, 1.09, 13.14], [-0.01, 2.17, 13.9], [1.86, 3.26, 14.68], [-0.01, 2.17, 16.13], [1.87, 3.26, 17.01], [1.87, 1.09, 17.83], [-0.01, 2.17, 31.2], [1.87, 1.08, 30.36], [-1.88, 3.25, 29.51], [-0.01, 2.17, 28.66], [1.87, 1.08, 27.82], [-1.88, 3.25, 26.97], [-0.01, 2.17, 26.12], [1.87, 1.08, 25.28], [-1.88, 3.25, 24.43], [-0.01, 2.17, 23.64], [1.87, 1.08, 22.79], [-1.88, 3.25, 21.94], [-0.01, 2.17, 21.14], [1.87, 1.09, 20.3], [-1.88, 3.25, 19.48], [-0.01, 2.17, 18.53]], "largest_force_eV_per_A": 0.022}, "run_times": ["structure search with the learned potential PET-MAD and D3 (28 atoms): 143 s on 16 vCPUs (AMD EPYC).", "r²SCAN+rVV10 relaxation of a slab in our DFT code, 5 runs (12 to 28 atoms): 52 to 470 s each on 16 vCPUs (AMD EPYC, Intel Xeon).", "r²SCAN+rVV10 single point of a slab in our DFT code, 5 runs (12 to 28 atoms): 19 to 174 s each on 16 vCPUs (AMD EPYC, Intel Xeon)."]}